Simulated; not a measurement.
{"formula": "Zn3CrN4", "space_group": "Pmn2_1", "property": "lattice thermal conductivity", "of": {"temperature_K": 600}, "method": {"name": "the phonons' Boltzmann equation with three-phonon, four-phonon and isotope scattering, and wave-like tunnelling between branches, on forces from r²SCAN", "program": "The DFT code, phono3py 4.13 and FourPhonon 1.3, with our own scripts for the force constants", "known_error": "In our test of r²SCAN near 300 K on 44 crystals that are bonded in three dimensions, it lay typically 13% above single crystals' measured values and 50% above polycrystals', and one in ten was off by a factor of 2."}, "notes": ["The conductivity is a mean over directions, for the perfect lattice as it is at 0 K, whether or not that survives to this temperature.", "The force constants were fitted to the forces in 86 randomly displaced supercells, with Born charges found by perturbation theory with r²SCAN.", "The strongest bonds set the cubic forces' share, which says little of a loosely held atom.", "The carriers' medians are weighted by the heat that each mode carries, and that of the free path needn't be the product of the other two. These medians follow whichever modes still carry the heat, so more scattering can raise them.", "Branches are counted from the lowest at each wavevector.", "The phonons' mesh has 441 wavevectors, and a listed mode's share of the heat is that of all its equivalent wavevectors together. The modes nearest Γ also stand for the longer waves that the mesh misses, so their shares, and those of the lowest frequencies, depend on the mesh.", "Tunnelling between branches is in the conductivity, and is left out of the shares of the heat and of the medians.", "The crystal is taken as perfectly ordered, and any mixing of its elements on one kind of site, as in a solid solution, would usually lower the conductivity, and greatly if their masses differ widely.", "An element's sites are numbered in the order in which the structure lists them.", "Wavevectors q are in the reciprocal axes of the conventional cell.", "The remaining notes are on the crystal's structure and ground state.", "The gap in r²SCAN is typically 20 to 30% too narrow, by our tests."], "values": {"conductivity_W_per_m_K": 13, "conductivity_by_axis_W_per_m_K": {"a": 13, "b": 12, "c": 13}, "isotopically_pure_conductivity_W_per_m_K": 13, "conductivity_in_100_nm_grains_W_per_m_K": 5.9, "conductivity_by_axis_within_one_100_nm_grain_W_per_m_K": {"a": 5.8, "b": 5.3, "c": 6.6}, "frequency_below_which_heat_is_carried_in_100_nm_grains_cm-1": {"50%": 79, "90%": 173}, "percent_of_heat_by_the_lowest_three_branches_in_100_nm_grains": 79, "lattice_thermal_diffusivity_mm2_per_s": 3.7, "isochoric_heat_capacity_MJ_per_m3_K": 3.35, "heat_carriers": {"median_free_path_nm": 120, "median_speed_km_per_s": 3.2, "median_lifetime_ps": 28, "percent_of_heat_capacity_that_carries_half_the_heat": 0.38}, "frequency_below_which_heat_is_carried_cm-1": {"50%": 59, "90%": 108}, "percent_of_heat_by_frequency_cm-1": {"0 to 40": 25, "40 to 60": 26, "60 to 80": 22, "80 to 100": 14, "100 to 120": 6, "120 to 140": 2, "140 to 160": 1, "over 160": 5}, "percent_of_heat_by_branch": {"1": 32, "2": 32, "3": 25, "4": 3, "5": 1, "6": 0, "7 to 48": 7}, "modes_that_carry_the_most_heat": [{"branch": 3, "at": "q = (1/7, 0, 0)", "equivalent_wavevectors": 2, "frequency_cm-1": 51, "speed_km_per_s": 6.5, "lifetime_ps": 64, "percent_of_heat": 4.1}, {"branch": 3, "at": "q = (0, 1/7, 0)", "equivalent_wavevectors": 2, "frequency_cm-1": 59, "speed_km_per_s": 6.5, "lifetime_ps": 46, "percent_of_heat": 3.6}, {"branch": 2, "at": "q = (1/7, 0, 0)", "equivalent_wavevectors": 2, "frequency_cm-1": 27, "speed_km_per_s": 3.5, "lifetime_ps": 180, "percent_of_heat": 3.3}, {"branch": 3, "at": "q = (0, 0, 1/9)", "equivalent_wavevectors": 2, "frequency_cm-1": 53, "speed_km_per_s": 7.3, "lifetime_ps": 40, "percent_of_heat": 3.0}, {"branch": 3, "at": "q = (1/7, 0, 1/9)", "equivalent_wavevectors": 4, "frequency_cm-1": 69, "speed_km_per_s": 6.4, "lifetime_ps": 28, "percent_of_heat": 3.0}, {"branch": 3, "at": "q = (1/7, 1/7, 1/9)", "equivalent_wavevectors": 8, "frequency_cm-1": 88, "speed_km_per_s": 6.0, "lifetime_ps": 16, "percent_of_heat": 2.8}, {"branch": 3, "at": "q = (1/7, 1/7, 0)", "equivalent_wavevectors": 4, "frequency_cm-1": 75, "speed_km_per_s": 6.1, "lifetime_ps": 26, "percent_of_heat": 2.8}, {"branch": 2, "at": "q = (0, 0, 1/9)", "equivalent_wavevectors": 2, "frequency_cm-1": 23, "speed_km_per_s": 3.2, "lifetime_ps": 190, "percent_of_heat": 2.7}], "heat_capacity_weighted_anharmonic_linewidth_percent_of_frequency": 3.5, "cubic_forces_at_classical_thermal_displacements_percent_of_harmonic": 22, "four_phonon_percent_of_heat_carrying_phonons_scattering": 12, "tunnelling_percent_of_conductivity": 3}, "structure": {"cell": {"a": 6.318, "b": 5.481, "c": 5.21}, "sites": [["Zn", "2a", 0, 0.1594, 0], ["Zn", "4b", 0.248, 0.3296, 0.4973], ["Cr", "2a", 0, 0.8273, 0.5013], ["N", "2a", 0, 0.1265, 0.6131], ["N", "2a", 0, 0.8252, 0.1707], ["N", "4b", 0.2284, 0.6779, 0.6124]], "relaxed_in": "r²SCAN", "starting_structure": "a calculated one from the Alexandria database"}, "ground_state": {"method": "r²SCAN", "program": "dft", "energy_above_hull_meV_per_atom": 0, "magnetic_order": "none"}, "notes_on_the_results": {"notes": ["The conductivity would be 14% higher without four-phonon scattering, and unchanged in the relaxation-time approximation.", "Our own correction for the longest sound waves, which phono3py's mesh samples poorly, gives 19% of the conductivity.", "The grains' walls are taken to scatter every phonon. The conductivity in grains includes 0.38 W/(m K) of tunnelling, which was calculated again with the walls' scattering added to the modes' widths. The values by axis within one grain include tunnelling.", "Tunnelling isn't calculated again for the mean values without four-phonon scattering and with one isotope of each element, but is held at 0.38 W/(m K).", "By the fitted force constants, the lowest optical mode at Γ is 108 cm⁻¹, moving the atoms mostly along a, with 90% of its kinetic energy on Zn (89% on Zn2); and the lowest mode of the waves that double the cell, at q = (0, 1/2, 0), is 75 cm⁻¹, moving the atoms mostly along a, with 72% of its kinetic energy on Zn (46% on Zn2 and 26% on Zn1), 15% on N and 13% on Cr. A mode can be low because its atoms are heavy, so these shares needn't show which atom is held most loosely.", "A separate calculation of its harmonic spectrum, by frozen waves, found no imaginary mode at its own wavevectors."]}, "run_times": {"this_property": ["Drawing of randomly displaced supercells: 2 s on 4 vCPUs (Intel Xeon).", "r²SCAN single point, 90 runs: from 8 s (48 atoms, 12 k-points) to 29 s (80 atoms, 18 k-points) on 16 vCPUs (AMD EPYC), summing to 22 min.", "r²SCAN DFPT permittivity and Born charges with their ground state (16 atoms, 96 k-points, further k-points of its own for the field's response): 17 s on 16 vCPUs (AMD EPYC).", "phono3py and FourPhonon, phonon Boltzmann transport with three-phonon scattering and randomly sampled four-phonon processes, after a fit of force constants to given forces (16 atoms, 441 three-phonon q-points): 2.8 min on 16 vCPUs (AMD EPYC).", "Together these used 6.7 vCPU-hours."]}}